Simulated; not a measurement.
{"material": "amorphous SiO₂/largely crystalline HfO₂ with an oxide layer of 50% Gd and 50% Zr", "family": "dipole layers between amorphous silica and largely crystalline hafnia", "design": {"dopant": "Gd", "codopant": "Zr", "share": 50}, "added_cations_1e14_per_cm2": {"Gd": 3.63, "Zr": 3.63}, "method": "Learned potentials made this structure. NEP89 quenched the two films, and PET-MAD relaxed them, and then, with every mass set to 25 u, melted the middle of the stack at 5000 K, held it at 3200 K for 4.5 ps, cooled it to 1400 K in 9 ps and then to 100 K, and relaxed it. r²SCAN in VASP at 420 eV (PAW, Γ point, dipole correction) then relaxed it for up to 12 steps, towards 0.12 eV/Å. Atoms tagged 0 stayed where the potentials put them, and those tagged 2 moved as one body. A threshold shift is the vacuum step of a blank, which is the same stack with a layer of HfO₂, less this stack's. The learned potential is poor for open 4f shells, so it melted Y in place of Gd, and only the DFT relaxation tells the two apart. There Gd is trivalent, with its 4f electrons held in the core, so their levels are left out of the gap. Our DFT code has no PAW file of Eu, Gd or Yb with 4f in the core, so VASP calculated these cells. The undoped ones are our DFT code's.", "check_against_measurements": "This method missed its check: for six elements, differences between mean shifts were 0.32 V off, where 0.25 was allowed and predicting no change gives 0.44. That supports a large change's direction, and not its size. The other quantities are unchecked. Measured with Gd alone, in other stacks: about −0.35 V from a cap of unknown dose, though +0.11 V without the gate's silicon overlayer (Caraveo-Frescas et al., Applied Physics Letters, 2012). No measured shift was compared for Zr.", "limits": "There is no silicon channel, gate metal or fixed charge, and the layer was put at the interface by hand. The potentials have no explicit long-range electrostatics. PET-MAD's energies favour large dipoles more than r²SCAN's do, so it probably exaggerates differences between layers. The slab's free faces can set its gap. The melt's height is fixed by an assumed volume for each oxide, which the added thickness mostly repeats.", "note": "This is one small glass. Its step scatters from glass to glass by 0.6 to 1.2 V, depending on the layer, so only the mean of many is a prediction. A state's shares are of its weight inside VASP's PAW spheres, and another division would give other shares.", "zero_of_the_shifts": "The blank only adds HfO₂ to HfO₂, which should shift nothing, yet its vacuum step lies 0.26 ± 0.05 V from that of the stack with no layer, for an unknown cause. So the zero of these shifts is unsure by about that much, and those from the blank were mostly more negative than the measured ones. This layer's mean shift is negative from the blank and positive from the stack with no layer, so the calculation doesn't show which way it moves a threshold.", "threshold_shift_of_all_cells_V": {"mean": -0.202, "standard_error": 0.063, "cells": 128, "mean_from_the_stack_with_no_layer": 0.063}, "r2SCAN": {"vacuum_step_hafnia_less_silica_eV": -1.771, "slab_gap_eV": 4.127, "highest_filled_state_shares": {"O": 0.91, "Si": 0.0, "Hf": 0.04, "Gd": 0.03, "Zr": 0.01}, "lowest_empty_state_shares": {"O": 0.16, "Si": 0.0, "Hf": 0.83, "Gd": 0.0, "Zr": 0.01}, "threshold_shift_V": 0.152, "largest_force_left_eV_per_angstrom": 0.11, "dopants": {"Gd": {"effective_coordination_number": 6.03, "oxygen_bond_angstrom": 2.332, "share_of_its_oxygens_on_Si": 0.43, "share_of_its_oxygens_on_Hf": 0.52}, "Zr": {"effective_coordination_number": 5.73, "oxygen_bond_angstrom": 2.127, "share_of_its_oxygens_on_Si": 0.43, "share_of_its_oxygens_on_Hf": 0.52}}, "Si_O_Si_bridges": 41, "oxygens_on_one_Si": 14, "O_O_bonds": 0}, "structure_from_the_learned_potentials": {"cell_angstrom": [10.5, 10.5, 30.0], "elements": "O O O O O O Si Si O Si Si O Si Si O O O Si O O O O O Si O Si O O O O O O Si O O Si Si Si O Si O O O O Si O O O Si O O Si Si Si O Si O O O Si O Si O O O Si O O O Si O O O Hf O Hf O O Hf O O O O O Hf Hf O O O O O O Hf O Hf O O O O Hf O O O O O O Hf Hf Hf Hf O O Hf O O O Hf Hf O O O Hf O O O Hf Hf Hf O Hf O O O Hf Hf O O Hf O O O O O Hf O O Gd O Gd Gd O Zr Gd Zr O Zr O O O O O O O O Zr O", "tags": "0100101101011100000011111000011001011101100101010000111000100011111111112112211222121222121121121111222111121211222221222121222221211211121121111111111111111111111111", "positions_angstrom": [[6.141, 8.973, 7.75], [3.102, 3.684, 14.219], [9.391, 1.949, 9.509], [10.166, 5.298, 6.703], [0.922, 7.668, 10.239], [6.963, 2.756, 8.862], [8.372, 3.187, 9.61], [9.984, 8.896, 13.778], [1.742, 6.793, 5.931], [4.275, 8.751, 10.98], [8.683, 5.002, 7.31], [6.1, 1.534, 12.841], [8.312, 5.166, 11.716], [2.251, 7.801, 13.17], [5.403, 3.307, 6.904], [3.148, 7.397, 8.108], [1.824, 9.548, 8.432], [3.17, 6.574, 6.704], [3.683, 3.306, 8.882], [4.172, 9.455, 9.499], [5.098, 9.886, 11.808], [6.54, 3.744, 14.266], [8.743, 8.192, 14.521], [3.829, 3.23, 10.52], [4.89, 7.258, 10.752], [0.199, 6.823, 6.454], [8.494, 9.266, 7.026], [4.538, 7.1, 5.975], [6.724, 8.22, 5.454], [1.079, 2.282, 13.673], [8.576, 5.118, 13.294], [7.877, 6.436, 7.088], [0.592, 8.653, 9.02], [2.531, 3.173, 11.521], [10.077, 9.801, 9.503], [9.032, 0.412, 10.043], [0.134, 7.125, 11.526], [4.8, 0.956, 12.085], [7.638, 0.006, 9.264], [7.876, 7.501, 15.73], [3.403, 7.389, 14.217], [3.407, 5.007, 6.955], [8.854, 4.558, 8.883], [9.571, 6.009, 11.117], [5.357, 8.448, 6.393], [6.826, 6.363, 15.242], [4.016, 9.436, 6.735], [1.142, 8.615, 14.151], [8.147, 7.855, 6.244], [7.968, 3.675, 6.624], [6.979, 1.038, 6.916], [7.304, 10.127, 7.737], [3.09, 7.274, 15.843], [5.464, 5.768, 10.389], [4.633, 1.836, 10.737], [4.506, 4.257, 7.871], [0.11, 7.644, 7.856], [5.345, 5.358, 8.784], [7.262, 8.582, 16.738], [3.329, 9.028, 8.183], [9.567, 7.525, 5.476], [6.842, 2.643, 7.252], [8.341, 3.586, 11.207], [10.107, 10.404, 14.344], [2.928, 8.59, 11.92], [6.376, 2.12, 14.308], [4.61, 4.564, 11.075], [7.711, 1.376, 14.809], [6.954, 5.768, 11.038], [2.553, 2.637, 13.091], [9.901, 8.399, 12.247], [8.969, 0.548, 11.626], [10.341, 3.528, 24.544], [4.51, 1.516, 17.088], [3.525, 3.444, 17.016], [10.339, 10.218, 23.019], [5.09, 9.1, 22.731], [6.861, 5.55, 20.808], [5.001, 6.52, 20.383], [5.089, 6.378, 22.532], [5.09, 3.848, 22.722], [6.838, 3.529, 24.541], [1.458, 10.349, 18.861], [8.589, 9.103, 22.726], [5.074, 1.264, 20.395], [6.839, 4.967, 23.012], [10.342, 6.334, 24.484], [10.337, 1.085, 24.496], [1.583, 2.672, 18.774], [1.589, 9.098, 22.727], [10.379, 5.182, 20.864], [3.343, 5.163, 20.854], [1.589, 7.626, 24.116], [3.345, 2.469, 20.555], [1.602, 6.558, 20.466], [8.59, 3.853, 22.73], [6.811, 0.007, 20.679], [4.179, 6.342, 16.496], [1.659, 6.441, 15.859], [6.905, 4.006, 18.996], [5.097, 1.127, 22.535], [8.59, 6.38, 22.529], [3.336, 8.774, 24.546], [3.277, 7.649, 20.538], [3.355, 10.48, 20.859], [1.272, 7.66, 18.731], [3.34, 3.891, 19.103], [1.59, 2.379, 24.12], [8.717, 6.552, 20.462], [5.089, 7.627, 24.118], [5.113, 2.611, 18.76], [2.646, 0.947, 16.402], [10.342, 4.965, 23.012], [3.34, 6.331, 24.488], [1.594, 6.375, 22.53], [10.338, 8.775, 24.543], [3.339, 10.212, 23.018], [10.255, 9.153, 19.207], [6.839, 6.335, 24.487], [6.84, 8.776, 24.544], [8.591, 1.133, 22.535], [1.604, 1.26, 20.355], [1.591, 3.846, 22.726], [10.451, 1.183, 16.653], [3.341, 3.526, 24.543], [3.34, 4.964, 23.013], [8.589, 7.63, 24.114], [5.091, 2.381, 24.117], [3.342, 1.084, 24.487], [8.58, 1.34, 20.378], [1.586, 1.126, 22.537], [5.116, 5.112, 18.935], [6.899, 2.612, 20.513], [6.84, 10.218, 23.02], [10.414, 3.884, 19.186], [10.282, 10.439, 20.867], [10.395, 7.736, 20.748], [8.59, 2.38, 24.121], [8.36, 8.126, 19.281], [10.348, 2.428, 20.635], [6.844, 1.086, 24.495], [0.104, 4.42, 17.17], [8.682, 5.218, 18.97], [0.382, 6.45, 17.254], [9.427, 3.132, 15.252], [8.75, 0.104, 18.703], [9.456, 1.754, 13.321], [1.641, 5.236, 18.905], [1.353, 2.914, 16.028], [3.284, 9.021, 18.884], [5.124, 1.969, 15.298], [1.069, 10.077, 16.117], [4.737, 4.554, 15.444], [8.177, 4.712, 15.246], [7.168, 3.733, 16.92], [8.449, 1.755, 16.806], [10.422, 8.744, 17.047], [9.035, 6.437, 16.329], [1.314, 6.625, 12.546], [6.698, 0.821, 17.287], [2.847, 8.722, 16.562], [8.712, 2.686, 18.698], [4.782, 0.088, 18.627], [3.47, 1.254, 12.99], [6.869, 9.494, 18.467], [5.517, 8.071, 19.228]]}, "structure_after_r2SCAN": {"cell_angstrom": [10.5, 10.5, 30.0], "elements": "O O O O O O Si Si O Si Si O Si Si O O O Si O O O O O Si O Si O O O O O O Si O O Si Si Si O Si O O O O Si O O O Si O O Si Si Si O Si O O O Si O Si O O O Si O O O Si O O O Hf O Hf O O Hf O O O O O Hf Hf O O O O O O Hf O Hf O O O O Hf O O O O O O Hf Hf Hf Hf O O Hf O O O Hf Hf O O O Hf O O O Hf Hf Hf O Hf O O O Hf Hf O O Hf O O O O O Hf O O Gd O Gd Gd O Zr Gd Zr O Zr O O O O O O O O Zr O", "tags": "0100101101011100000011111000011001011101100101010000111000100011111111112112211222121222121121121111222111121211222221222121222221211211121121111111111111111111111111", "positions_angstrom": [[6.141, 8.973, 7.75], [3.255, 3.603, 14.146], [9.391, 1.949, 9.509], [10.166, 5.298, 6.703], [0.958, 7.625, 10.191], [6.963, 2.756, 8.862], [8.371, 3.185, 9.606], [10.02, 8.797, 13.701], [1.742, 6.793, 5.931], [4.298, 8.695, 10.95], [8.683, 5.002, 7.31], [6.182, 1.458, 12.713], [8.35, 5.116, 11.738], [2.288, 7.675, 13.086], [5.403, 3.307, 6.904], [3.148, 7.397, 8.108], [1.824, 9.548, 8.432], [3.17, 6.574, 6.704], [3.683, 3.306, 8.882], [4.172, 9.455, 9.499], [5.15, 9.797, 11.782], [6.743, 3.581, 14.161], [8.75, 8.116, 14.42], [3.875, 3.167, 10.496], [4.908, 7.204, 10.731], [0.199, 6.823, 6.454], [8.494, 9.266, 7.026], [4.538, 7.1, 5.975], [6.724, 8.22, 5.454], [1.189, 2.211, 13.66], [8.726, 5.045, 13.301], [7.877, 6.436, 7.088], [0.592, 8.653, 9.02], [2.574, 3.097, 11.485], [10.077, 9.801, 9.503], [9.031, 0.405, 10.025], [0.175, 7.031, 11.454], [4.864, 0.876, 12.002], [7.638, 0.006, 9.264], [7.893, 7.355, 15.59], [3.458, 7.241, 14.103], [3.407, 5.007, 6.955], [8.854, 4.558, 8.883], [9.592, 5.932, 11.067], [5.357, 8.448, 6.393], [6.871, 6.179, 15.13], [4.016, 9.436, 6.735], [1.173, 8.462, 14.086], [8.147, 7.855, 6.244], [7.968, 3.675, 6.624], [6.979, 1.038, 6.916], [7.304, 10.127, 7.737], [3.139, 7.11, 15.719], [5.499, 5.718, 10.401], [4.668, 1.757, 10.658], [4.506, 4.257, 7.871], [0.11, 7.644, 7.856], [5.345, 5.358, 8.784], [7.247, 8.402, 16.614], [3.329, 9.028, 8.183], [9.567, 7.525, 5.476], [6.842, 2.643, 7.252], [8.343, 3.548, 11.206], [10.197, 10.306, 14.241], [2.941, 8.53, 11.872], [6.482, 1.976, 14.194], [4.681, 4.479, 11.068], [7.763, 1.143, 14.702], [6.975, 5.736, 11.099], [2.656, 2.567, 13.05], [9.954, 8.308, 12.174], [8.956, 0.475, 11.603], [10.36, 3.306, 24.338], [4.608, 1.343, 16.945], [3.596, 3.264, 16.905], [10.358, 9.997, 22.813], [5.108, 8.878, 22.526], [6.878, 5.326, 20.622], [5.013, 6.301, 20.208], [5.108, 6.156, 22.326], [5.109, 3.627, 22.516], [6.856, 3.307, 24.336], [1.463, 10.159, 18.702], [8.608, 8.882, 22.52], [5.099, 1.058, 20.222], [6.858, 4.745, 22.806], [10.36, 6.113, 24.278], [10.356, 0.863, 24.29], [1.593, 2.497, 18.595], [1.607, 8.877, 22.521], [10.397, 4.961, 20.67], [3.352, 4.931, 20.678], [1.607, 7.404, 23.91], [3.356, 2.238, 20.366], [1.615, 6.333, 20.275], [8.609, 3.632, 22.524], [6.844, -0.198, 20.502], [4.25, 6.254, 16.434], [1.73, 6.235, 15.728], [6.909, 3.814, 18.846], [5.116, 0.906, 22.329], [8.608, 6.159, 22.324], [3.355, 8.553, 24.34], [3.291, 7.4, 20.367], [3.375, 10.267, 20.679], [1.295, 7.469, 18.577], [3.36, 3.682, 18.947], [1.608, 2.158, 23.915], [8.731, 6.352, 20.275], [5.107, 7.406, 23.913], [5.146, 2.42, 18.641], [2.756, 0.764, 16.298], [10.36, 4.743, 22.807], [3.359, 6.11, 24.282], [1.612, 6.154, 22.324], [10.356, 8.554, 24.337], [3.358, 9.991, 22.812], [10.273, 8.95, 19.041], [6.857, 6.113, 24.281], [6.858, 8.555, 24.339], [8.609, 0.911, 22.329], [1.614, 1.067, 20.165], [1.61, 3.624, 22.52], [10.548, 0.994, 16.569], [3.359, 3.304, 24.337], [3.359, 4.743, 22.807], [8.607, 7.409, 23.908], [5.11, 2.159, 23.911], [3.361, 0.862, 24.281], [8.606, 1.142, 20.191], [1.604, 0.904, 22.332], [5.122, 4.909, 18.771], [6.939, 2.392, 20.342], [6.858, 9.997, 22.814], [10.411, 3.695, 18.99], [10.29, 10.229, 20.687], [10.412, 7.509, 20.556], [8.608, 2.159, 23.915], [8.376, 7.954, 19.15], [10.36, 2.22, 20.424], [6.862, 0.864, 24.289], [0.059, 4.302, 16.994], [8.691, 5.028, 18.801], [0.433, 6.309, 17.094], [9.422, 2.89, 15.238], [8.79, -0.083, 18.518], [9.544, 1.708, 13.236], [1.664, 5.034, 18.709], [1.477, 2.777, 15.958], [3.322, 8.826, 18.733], [5.222, 1.86, 15.182], [1.158, 9.91, 16.003], [4.941, 4.448, 15.409], [8.309, 4.553, 15.247], [7.083, 3.646, 16.802], [8.534, 1.468, 16.668], [10.459, 8.574, 16.904], [9.085, 6.34, 16.2], [1.36, 6.499, 12.45], [6.726, 0.64, 17.163], [2.854, 8.556, 16.419], [8.716, 2.503, 18.508], [4.842, -0.1, 18.483], [3.548, 1.173, 12.926], [6.884, 9.302, 18.345], [5.559, 7.87, 19.128]]}, "run_times": ["melt and quench of 2 cells with the learned potential PET-MAD, 64 runs (166 atoms): 2,068 to 4,930 s each on 4 vCPUs (AMD EPYC, Intel Xeon).", "r²SCAN relaxation in VASP, 128 runs (166 atoms): 1,004 to 11,550 s each on 16 vCPUs (AMD EPYC, Intel Xeon).", "HSE06 single point in VASP, 4 runs (166 atoms): 1,607 to 2,056 s each on 16 vCPUs (AMD EPYC, Intel Xeon)."]}